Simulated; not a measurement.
{"formula": "Ag2CuPdCl6", "space_group": "P1", "property": "altermagnetism and spin splitting", "method": {"name": "r²SCAN+U+rVV10 (U = 3 eV on Cu)", "program": "dft", "known_error": "Its classing of a given order agreed with a second analysis for all 137 antiferromagnets in our tests, so it is as sure as the calculated order and structure."}, "notes": ["These values belong to the calculated collinear order, which may well not be the real one, and another order would have others.", "In the calculated order, spins are opposed in all of the Cu–Cu pairs at 6.27 Å and in none at 6.41 Å. The real crystal's pattern can be another.", "The remaining notes are on the crystal's structure and ground state.", "In our tests on five chlorides and bromides, the gap in r²SCAN with a U was up to 1.5 eV too narrow.", "r²SCAN+U+rVV10 can choose the wrong magnetic order, or give one to a crystal that really has none.", "Where Cu is beyond divalent, the gap and the moments can be false: r²SCAN with a U gave both to LaCuO₃, whose films are paramagnetic metals (Wang et al., arXiv:2504.07369, 2025)."], "caution": "The crystal's structure or ground state is in some doubt; see the notes after the results.", "values": {"is_altermagnet": false, "largest_spin_moment_within_a_sphere_μB": 0.5}, "structure": {"cell": {"a": 6.271, "b": 6.413, "c": 6.87, "alpha": 84.75, "beta": 68.36, "gamma": 61.1}, "sites": [["Ag", "1a", 0, 0, 0], ["Ag", "1a", 0.4232, 0.4123, 0.5058], ["Cu", "1a", 0.7971, 0.7305, 0.5386], ["Pd", "1a", 0.2977, 0.2211, 0.0508], ["Cl", "1a", 0.043, 0.389, 0.8472], ["Cl", "1a", 0.1489, 0.755, 0.3207], ["Cl", "1a", 0.4478, 0.6934, 0.7444], ["Cl", "1a", 0.5479, 0.0517, 0.2586], ["Cl", "1a", 0.6877, 0.0545, 0.7559], ["Cl", "1a", 0.9175, 0.3832, 0.3462]], "relaxed_in": "r²SCAN+U+rVV10 (U = 3 eV on Cu)", "starting_structure": "a calculated one from the Alexandria database"}, "ground_state": {"method": "r²SCAN+U+rVV10", "program": "dft", "energy_above_hull_meV_per_atom": 47, "magnetic_order": "antiferromagnetic", "kind_of_order_is_decided_in_this_method": false}, "notes_on_the_results": {"notes": ["It isn't an altermagnet, since a translation takes one spin's atoms to the other's, which makes the two spins' bands the same at every k-point. None of the orders that were searched is one.", "The remaining notes are on the crystal's structure and ground state.", "The crystal's relaxation moved far from the starting structure.", "The magnetic order is undecided, since the lowest states are too close to rank with confidence.", "The gap depends on the order: in r²SCAN+U+rVV10 and on the same k-points, another state, with a net moment of 1.0 μB per formula unit, has a gap that is 0.07 eV narrower."]}}